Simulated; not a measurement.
{"step": "TiNI2* → TiNI* + I*", "face": "TiN(100)", "about": "Part of a network of reactions for the thermal atomic layer deposition of TiN on itself. The slab was cut from the crystal at rev-vdW-DF2's lattice (a = 4.230 Å), and is 6.4 Å thick, with its lowest 50% of atoms held and N and Ti outermost. In rev-vdW-DF2 it had the lowest surface energy of 6 endings with the film's own formula, of 6 low-index faces that aren't polar, each in its smallest cell. In rev-vdW-DF2's tests of this slab with Cl, CO and an adatom, a finer k-mesh than the energies' moved an energy of adsorption by up to 0.03 eV (1.4%), a wider cell (where the site was the same) by 0.010 eV (0.5%), and more held layers by 0.12 eV (6.2%), where the percentages are of those energies' mean size. Its low work function can bring the program's warning of density in the vacuum, but 7.5 Å more vacuum moved the energies of NH₃, NH₂ and Br by under 0.001 eV (0.1% of their binding). Vibrations are taken on a rigid slab, so by the reduced mass the stretch of a bond to one of its N, other than H's, can be a quarter or more too low.", "method": "Plane-wave PAW DFT in our DFT code. rev-vdW-DF2 made the structures and vibrations, from starts that learned potentials proposed, and r²SCAN+rVV10, optB88-vdW and RPBE are single points on those structures. optB88-vdW is close kin to rev-vdW-DF2, so their agreement shows little, and RPBE has no dispersion, so it binds large fragments too weakly. A star marks what is adsorbed. Each fragment is alone in its cell on a clean face, where a film that grows is crowded and rough. Energies are electronic, with no zero-point energy unless they say so. The slab is Ti48N48, with its lowest 48 atoms held, in a cell of 1.07 nm² by 22.5 Å, with a dipole correction. Its k-mesh is 2×2 shifted for structures and 3×3 for energies, which are extrapolated from a Gaussian smearing of 0.2 eV. Each energy had a search for lower electronic states. rev-vdW-DF2's also tested for a magnet, and the other methods have spin only where it found one. Wavenumbers are with the slab held still, so by the reduced mass the stretch of a bond to one of its atoms is too low, by up to about half where that atom is much the lighter. Reactants and products are each at their lowest found, and apart, from runs that aren't among those timed here. Atoms count as bonded within 1.22 times the sum of their covalent radii plus 0.1 Å, and hollows of different stacking aren't told apart.", "search": "The learned potential PET-MAD began 18 scans and 40 guesses with the bonds half made, and refined the lowest, which it also tried at 24 other places. Another learned potential climbed from 32 copies of the lowest tops. DFT tried 3 of the lowest paths, and a lower one may exist. Moves between sites and conformers are taken to be faster than the step. One calculator jumped between all these structures, which is the likely cause of any warning on its trajectory's energy.", "known_errors": ["Against 15 barriers of small molecules on Ru, Rh, Ir and NiAl, derived from measurements (three are those of functionals that match molecular beams, one of them RPBE), the mean absolute error was 0.41 eV (46% of the mean size) in rev-vdW-DF2, 0.50 (55%) in r²SCAN+rVV10, 0.35 (39%) in optB88-vdW and 0.16 (18%) in RPBE. On average rev-vdW-DF2 put the 7 from the gas 0.56 eV (77%) too low, the 5 splittings on the surface 0.29 eV (31%) too low and the 3 recombinations 0.28 eV (22%) too high. In rev-vdW-DF2, 29 differences between them of over 0.2 eV (0.87 on average) were 58% off, and 86% had the right sign. So rev-vdW-DF2 missed our pass mark (0.2 eV and 25%, with differences under 50% off and 85% right in sign). RPBE met it. Trends between faces are barely tested. No measured case had a halogen, a precursor or a large ligand, or was on Mo or a silicide.", "In all 26 whole reactions that were checked against tabulated enthalpies (of metal halides, carbonyls and RuO₄), all four methods put the way from the gaseous precursor to the film too far uphill, by a mean 1.6 to 1.9 eV a molecule (47% to 57% of the mean size). Their spread doesn't show this error, and how it's shared among the steps is unknown.", "A random 162 steps were searched again on PET-MAD alone, about three times as hard and from another seed. In rev-vdW-DF2 its top was over 0.1 eV lower (about 14% of a typical barrier) in 24, and that much higher in 11. Only 10 of the lower ones were converged saddles that lead to the products, and those were at most 0.5 eV lower.", "As a test of the program alone, VASP made r²SCAN+rVV10 single points on the same structures for 1099 steps of smaller fragments without spin. Its barriers differed from our DFT code's by a mean 0.004 eV (0.6% of their mean size), and by at most 0.03."], "outcome": "The top is a saddle that was converged on DFT's forces, with a negative curvature along its mode. DFT relaxations from its two sides gave the structures before and after it. Those could stop at 0.05 eV/Å, so either may be a shelf and no true minimum.", "top_above_the_reactants_eV": {"rev-vdW-DF2": 1.31, "r²SCAN+rVV10": 1.29, "optB88-vdW": 1.29, "RPBE": 1.34, "range": "0.05 eV, 4% of their mean size (0.02 eV without RPBE)"}, "reaction_energy_eV": {"rev-vdW-DF2": 1.02, "r²SCAN+rVV10": 0.86, "optB88-vdW": 0.97, "RPBE": 0.82, "range": "0.20 eV, 22% of their mean size (0.16 eV without RPBE)", "signs": "agree"}, "rates": {"about": "By transition-state theory, at kT/h over the highest in free energy of the top and the two sides, with no tunnelling, diffusion or count of equivalent paths. Where two fragments meet, a constant is per site, and is to be multiplied by both coverages. The adsorbate's atoms vibrate harmonically on a rigid slab, with imaginary modes and those under 50 cm⁻¹ raised to that, which understates the entropy of what is loosely bound.", "°C": [200, 300, 400], "forward": {"rev-vdW-DF2_zero_point_change_to_the_top_eV": -0.01, "rev-vdW-DF2_prefactor_over_the_top_at_300_°C_per_s": "2.7e+12", "log10_rate_constant_per_s": {"rev-vdW-DF2": [-1.4, 1.0, 2.7], "r²SCAN+rVV10": [-1.2, 1.2, 2.9], "optB88-vdW": [-1.2, 1.2, 2.9], "RPBE": [-1.7, 0.8, 2.5], "range": [0.5, 0.4, 0.4], "range_without_RPBE": [0.2, 0.2, 0.2]}}, "backward": {"rev-vdW-DF2_zero_point_change_to_the_top_eV": 0.0, "rev-vdW-DF2_prefactor_over_the_top_at_300_°C_per_s": "8.1e+11", "log10_rate_constant_per_s": {"rev-vdW-DF2": [8.8, 9.4, 9.7], "r²SCAN+rVV10": [7.3, 8.1, 8.7], "optB88-vdW": [8.5, 9.1, 9.5], "RPBE": [6.3, 7.3, 8.0], "range": [2.5, 2.1, 1.7], "range_without_RPBE": [1.5, 1.3, 1.0]}}}, "in_rev-vdW-DF2": {"apart": {"TiNI2*": "Ti to 1 N and 4 Ti; I to 1 Ti (×2); N to 1 Ti", "TiNI*": "Ti to 1 N and 4 Ti; I to 1 Ti; N to 1 Ti", "I*": "I to 1 Ti"}, "along_the_path": {"before": {"eV_against_the_top_on_the_structures_mesh": -1.32, "parting_Ti1–I2_Å": 2.71, "bonded": "Ti to 1 N and 4 Ti; I to 1 Ti (×2); N to 1 Ti"}, "top": {"eV_against_the_top_on_the_structures_mesh": 0.0, "parting_Ti1–I2_Å": 4.55, "bonded": "Ti to 1 N and 4 Ti; I to 1 Ti (×2); N to 1 Ti"}, "after": {"eV_against_the_top_on_the_structures_mesh": -0.01, "parting_Ti1–I2_Å": 4.92, "bonded": "Ti to 1 N and 4 Ti; I to 1 Ti (×2); N to 1 Ti"}}, "at_the_top": {"bonds_to_the_slab_Å": {"Ti1–N(s)": [1.97], "Ti1–Ti(s)": [2.76, 3.01, 3.14, 3.24], "I2–Ti(s)": [2.83], "I3–Ti(s)": [2.97], "N4–Ti(s)": [1.89]}, "own_bonds_Å": {"Ti1–I3": 2.71, "Ti1–N4": 1.72}, "bader_charge_e": -0.85, "bader_charges_e": {"Ti1": 1.44, "I2": -0.59, "I3": -0.55, "N4": -1.15}, "work_function_eV": {"clean": 3.17, "with_it": 4.54}, "d_band_centre_of_the_bonded_atoms_when_clean_eV": 0.79, "moment_of_the_cell_μB": 0.63, "largest_move_of_a_slab_atom_Å": 0.32, "wavenumbers_cm-1": "9 33 51 56 79 104 172 203 233 301 549 827", "structure_Å": "Ti1 0.00 0.00 2.05; I2 0.60 4.46 2.75; I3 2.47 0.75 2.88; N4 0.11 -1.72 2.02; Ti(s) -0.53 2.34 -0.12; Ti(s) 2.06 0.62 -0.06; Ti(s) -2.26 -0.25 -0.11; Ti(s) 0.31 -1.98 0.16; N(s) -0.09 0.20 0.10; Ti(s) 1.14 4.75 -0.01"}}, "doubts": ["Some of these results are doubtful; see the notes after them."], "notes_on_the_results": {"doubts": ["On a rigid slab the saddle has no imaginary mode, so its lowest one is left out of the rates."]}, "run_times": ["a search for a fragment's poses with the learned potential PET-MAD (100 atoms): 353 s on 16 vCPUs (AMD EPYC).", "a search for a step's saddles with the learned potential PET-MAD (100 atoms): 2,006 s on 16 vCPUs (Intel Xeon).", "rev-vdW-DF2 search for a saddle and its ends in our DFT code, with the learned potential PET-MAD choosing the steps, 2 runs (100 atoms): 1,303 to 4,830 s each on 16 vCPUs (AMD EPYC, Intel Xeon).", "rev-vdW-DF2 relaxation of a slab in our DFT code (96 atoms): 72 s on 16 vCPUs (Intel Xeon).", "rev-vdW-DF2 single point on a slab in our DFT code, with a search for lower electronic states, 3 runs (96 to 100 atoms): 50 to 1,260 s each on 16 vCPUs (AMD EPYC, Intel Xeon).", "r²SCAN+rVV10 single point on a slab in our DFT code, with a search for lower electronic states, 2 runs (96 to 100 atoms): 131 to 361 s each on 16 vCPUs (AMD EPYC).", "optB88-vdW single point on a slab in our DFT code, with a search for lower electronic states, 2 runs (96 to 100 atoms): 105 to 1,014 s each on 16 vCPUs (Intel Xeon).", "RPBE single point on a slab in our DFT code, with a search for lower electronic states, 2 runs (96 to 100 atoms): 47 to 426 s each on 16 vCPUs (Intel Xeon).", "searches for saddles and their ends with a learned potential, and not DFT (100 atoms): 21 s on one shared H100.", "rev-vdW-DF2 force constants of an adsorbate by finite differences in our DFT code (100 atoms): 1,761 s on 16 vCPUs (Intel Xeon)."]}